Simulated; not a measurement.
{"formula": "Fe2Cu2Al3", "space_group": "Cmmm", "property": "plasma frequency and Fermi velocity", "method": {"name": "r²SCAN", "program": "The DFT code and BoltzTraP2 26.3.1", "known_error": "In our tests on 28 metals, its plasma frequencies missed the measured ones by 13% in the median and were mostly too high, most of all in the magnets Fe and FeSn, at 1.7 and 2.6 times the measured."}, "notes": ["BoltzTraP2 interpolated the bands from 2296 irreducible k-points. The sums over the Fermi surface are at 300 K, without spin–orbit coupling. The plasma frequency is Drude's, unscreened. All electrons are taken to have one mean free path λ, which isn't calculated. Correlations that make electrons heavier are left out.", "These are the figures of the magnetic order that is given, and can change much with that order.", "The remaining notes are on the crystal's structure and ground state.", "r²SCAN puts the magnetic metals Cr, Fe and Co too low in energy beside many of their compounds, so one that has been made can seem unstable, most of all where that element is among its competing phases.", "r²SCAN can give a metal moments that are too large, or that the real one lacks, and can choose the wrong order."], "caution": "The crystal's structure or ground state is in some doubt; see the notes after the results.", "values": {"plasma_frequency_eV": 2.81, "rms_fermi_velocity_1e5_m_per_s": 3.79, "resistivity_times_mean_free_path_1e-16_ohm_m2": 25.0, "lowest_plasma_frequency_eV": 2.72, "highest_plasma_frequency_eV": 2.98, "resistivity_times_mean_free_path_along_best_axis_1e-16_ohm_m2": 21.9, "resistivity_times_mean_free_path_along_worst_axis_1e-16_ohm_m2": 27.9}, "structure": {"cell": {"a": 3.882, "b": 17.705, "c": 2.608}, "sites": [["Fe", "4i", 0, 0.0689, 0], ["Cu", "4i", 0, 0.2098, 0], ["Al", "2c", 0.5, 0, 0.5], ["Al", "4j", 0, 0.3474, 0.5]], "relaxed_in": "r²SCAN", "starting_structure": "a calculated one from the Alexandria database"}, "ground_state": {"method": "r²SCAN", "program": "dft", "energy_above_hull_meV_per_atom": 46, "magnetic_order": "antiferromagnetic"}, "notes_on_the_results": {"notes": ["The plasma frequency is 2.98 eV along b, 2.74 along c and 2.72 along a, with a root mean square of 2.81. On their own k-mesh, these sums have 0.27 states per eV and atom at the Fermi level.", "The resistivity times λ is 21.9 × 10⁻¹⁶ Ω m² along b, 25.8 along c and 27.9 along a, with a harmonic mean of 25.0.", "The remaining notes are on the crystal's structure and ground state.", "The crystal's relaxation moved far from the starting structure."]}, "run_times": {"this_property": ["r²SCAN single point with band energies, 12 runs (14 atoms, 504 k-points, spin-polarised): from 26 s (bands at 110 k-points) to 2.7 min (bands at 320 k-points) on 16 vCPUs, summing to 11 min.", "BoltzTraP2, band interpolation and Boltzmann transport, 4 runs (14 atoms, 10 bands): from 3 s (301 irreducible k-points) to 24 s (2,296 irreducible k-points) on 4 vCPUs (Intel Xeon), summing to 37 s.", "Together these used 3.1 vCPU-hours."]}}